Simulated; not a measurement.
{"formula": "CaY2Se4", "space_group": "Imma", "property": "Bader charges", "method": {"name": "r²SCAN+rVV10, with Bader's analysis of the density", "program": "our DFT code", "known_error": "In our tests on over 100 crystals, our DFT code's and VASP's mean charges of an element differed by 0.01 e in the median, and by about 0.3 e at most, in perchlorates, where our DFT code's match a calculation with all the electrons."}, "notes": ["Sites are numbered by element in the order of the structure's list, and are given only where an element's atoms differ by 0.05 e or more.", "A Bader charge is not an oxidation state: in a salt it's usually smaller, and in an alloy it also counts how the atoms share the space.", "Our own script averages the atoms' charges, and gives any maximum of the density on a bond between two like atoms of a non-metal or metalloid to those atoms.", "The remaining notes are on the crystal's structure and ground state.", "The gap in r²SCAN+rVV10 is typically 20 to 30% too narrow, by our tests."], "caution": "The crystal's structure or ground state is in some doubt; see the notes after the results.", "values": {"mean_charges_e": {"Ca": 1.5, "Y": 1.96, "Se": -1.36}, "charges_of_unlike_sites_e": {"Se1": -1.33, "Se2": -1.38}, "mean_basin_volumes_Å3": {"Ca": 13.8, "Y": 15.0, "Se": 37.7}}, "structure": {"cell": {"a": 8.254, "b": 8.269, "c": 11.444}, "sites": [["Ca", "4a", 0, 0, 0], ["Y", "4b", 0, 0, 0.5], ["Y", "4c", 0.25, 0.25, 0.25], ["Se", "8h", 0, 0.0113, 0.2534], ["Se", "8i", 0.2434, 0.25, 0.5011]], "relaxed_in": "r²SCAN+rVV10", "starting_structure": "a calculated one from the Alexandria database"}, "ground_state": {"method": "r²SCAN+rVV10", "program": "our DFT code", "energy_above_hull_meV_per_atom": 18, "magnetic_order": "none"}, "notes_on_the_results": {"notes": ["The remaining notes are on the crystal's structure and ground state.", "The crystal lies 18 meV per atom above another structure of this formula, one built by analogy with a form of CaY₂S₄, in space group Pnma."]}, "run_times": {"this_property": ["Our DFT code, r²SCAN+rVV10 single point with Bader charges (14 atoms, 5×5×5 k-mesh): 19 s on 16 vCPUs (AMD EPYC)."]}}